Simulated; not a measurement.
{"material": "amorphous SiO₂/largely crystalline HfO₂ with an oxide layer of 75% Lu and 25% V", "family": "dipole layers between amorphous silica and largely crystalline hafnia", "design": {"dopant": "Lu", "codopant": "V", "share": 25}, "added_cations_1e14_per_cm2": {"Lu": 5.44, "V": 1.81}, "method": "Learned potentials made this structure. NEP89 quenched the two films, and PET-MAD relaxed them, and then, with every mass set to 25 u, melted the middle of the stack at 5000 K, held it at 3200 K for 4.5 ps, cooled it to 1400 K in 9 ps and then to 100 K, and relaxed it. r²SCAN at 500 eV (PAW, Γ point, dipole correction) then relaxed it for up to 12 steps, towards 0.12 eV/Å. Atoms tagged 0 stayed where the potentials put them, and those tagged 2 moved as one body. The undoped stacks' and crystalline oxides' values were calculated beforehand in the DFT code, with the same PAW files. A threshold shift is the vacuum step of a blank, which is the same stack with a layer of HfO₂, less this stack's.", "check_against_measurements": "This method missed its check: for six elements, differences between mean shifts were 0.32 V off, where 0.25 was allowed and predicting no change gives 0.44. That supports a large change's direction, and not its size. The other quantities are unchecked. No measured shift was compared for Lu. No measured shift was compared for V.", "limits": "There is no silicon channel, gate metal or fixed charge, and the layer was put at the interface by hand. The potentials have no explicit long-range electrostatics. PET-MAD's energies favour large dipoles more than r²SCAN's do, so it probably exaggerates differences between layers. The slab's free faces can set its gap. The melt's height is fixed by an assumed volume for each oxide, which the added thickness mostly repeats.", "note": "This is one small glass. Its step scatters from glass to glass by 0.6 to 1.2 V, depending on the layer, so only the mean of many is a prediction. A state's shares are as the DFT code divides it among the atoms, and another division would give other shares.", "zero_of_the_shifts": "The blank only adds HfO₂ to HfO₂, which should shift nothing, yet its vacuum step lies 0.26 ± 0.05 V from that of the stack with no layer, for an unknown cause. So the zero of these shifts is unsure by about that much, and those from the blank were mostly more negative than the measured ones. This layer's mean shift is negative from the blank and positive from the stack with no layer, so the calculation doesn't show which way it moves a threshold.", "threshold_shift_of_all_cells_V": {"mean": -0.107, "standard_error": 0.081, "cells": 127, "mean_from_the_stack_with_no_layer": 0.166}, "r2SCAN": {"vacuum_step_hafnia_less_silica_eV": -1.34, "slab_gap_eV": 2.396, "highest_filled_state_shares": {"O": 0.93, "Si": 0.02, "Hf": 0.01, "Lu": 0.04, "V": 0.0}, "lowest_empty_state_shares": {"O": 0.28, "Si": 0.0, "Hf": 0.01, "Lu": 0.03, "V": 0.69}, "threshold_shift_V": 0.793, "largest_force_left_eV_per_angstrom": 0.061, "dopants": {"Lu": {"effective_coordination_number": 4.7, "oxygen_bond_angstrom": 2.169, "share_of_its_oxygens_on_Si": 0.46, "share_of_its_oxygens_on_Hf": 0.46}, "V": {"effective_coordination_number": 3.64, "oxygen_bond_angstrom": 1.698, "share_of_its_oxygens_on_Si": 0.12, "share_of_its_oxygens_on_Hf": 0.5}}, "Si_O_Si_bridges": 42, "oxygens_on_one_Si": 12, "O_O_bonds": 0}, "structure_from_the_learned_potentials": {"cell_angstrom": [10.5, 10.5, 29.0], "elements": "O O Si Si O O O O O Si O O O Si Si Si O O Si O Si O O Si O Si O Si O O O O O O O Si Si O Si O Si Si Si O O O Si Si O Si O O O O Si O O Si O O O O O O Si O O O O O Si O Hf O O O O Hf Hf Hf O O O O O Hf O Hf O Hf O O O O Hf Hf O O Hf O O O Hf Hf Hf O O O O Hf O O Hf O O Hf Hf O O O O O O O O Hf O Hf O O O O Hf O O O Hf Hf O Hf O O Hf O Lu V O Lu O V Lu O O O O Lu O O O O O O O O Lu Lu", "tags": "0101110001010011111010110011101101100000001000010100000110111011010100112212122211112121211122221212111212221122211211221221111211121221222112121111111111111111111111", "positions_angstrom": [[4.548, 9.423, 6.103], [9.844, 3.459, 9.181], [1.286, 8.733, 8.712], [0.26, 2.178, 9.625], [0.116, 9.356, 15.227], [3.715, 0.966, 10.882], [8.358, 1.677, 8.274], [8.595, 7.397, 7.567], [8.01, 4.345, 7.379], [3.581, 6.25, 9.927], [7.079, 8.586, 5.614], [9.894, 1.039, 10.375], [4.397, 6.359, 8.49], [4.321, 5.8, 6.994], [7.276, 6.622, 15.341], [3.77, 0.132, 12.365], [9.077, 9.009, 9.648], [8.491, 4.804, 11.985], [9.913, 5.088, 12.776], [0.946, 1.65, 8.256], [9.363, 7.542, 8.961], [2.76, 8.645, 8.025], [5.916, 1.193, 9.489], [4.613, 4.225, 11.654], [8.089, 6.135, 5.388], [7.242, 4.876, 6.034], [8.939, 8.823, 18.086], [4.437, 1.846, 9.682], [8.924, 6.6, 15.457], [6.336, 0.711, 5.132], [2.85, 7.503, 10.586], [2.526, 4.988, 9.866], [6.229, 2.314, 7.171], [6.883, 7.712, 14.232], [3.105, 3.949, 12.197], [0.662, 1.818, 6.645], [0.393, 9.435, 6.038], [3.767, 2.085, 8.105], [6.037, 2.273, 5.573], [2.039, 2.406, 6.069], [8.977, 3.139, 7.843], [6.831, 1.205, 8.172], [10.022, 9.956, 10.605], [0.237, 0.528, 5.739], [6.647, 10.227, 7.551], [4.456, 2.57, 5.433], [3.451, 2.866, 6.688], [8.419, 6.36, 11.429], [1.895, 8.942, 5.596], [1.912, 4.125, 11.105], [9.952, 2.892, 6.56], [6.951, 3.549, 5.062], [3.434, 4.455, 6.97], [9.718, 8.455, 5.444], [8.378, 7.651, 5.98], [4.832, 3.292, 10.362], [1.435, 2.682, 10.595], [3.227, 8.516, 6.451], [10.065, 9.418, 12.076], [0.727, 4.873, 11.847], [2.4, 9.772, 12.773], [3.613, 6.975, 6.124], [5.561, 4.136, 12.964], [4.693, 5.791, 11.121], [6.135, 9.835, 6.053], [8.888, 6.334, 9.886], [0.512, 7.299, 8.889], [9.749, 6.757, 12.434], [0.296, 9.447, 7.651], [5.799, 5.492, 6.428], [5.189, 4.682, 14.46], [1.111, 9.565, 10.089], [1.479, 0.217, 22.408], [5.314, 8.972, 21.929], [8.567, 3.29, 16.67], [0.11, 0.221, 23.881], [8.892, 5.532, 18.158], [9.316, 1.967, 23.509], [1.478, 7.217, 22.407], [9.316, 8.966, 23.511], [1.203, 9.033, 18.222], [10.044, 4.454, 14.196], [0.999, 5.504, 18.096], [1.213, 7.199, 20.16], [5.359, 7.22, 23.887], [7.646, 0.08, 18.599], [8.17, 0.217, 23.937], [4.97, 5.479, 19.83], [2.59, 1.967, 22.125], [10.332, 5.486, 19.742], [4.318, 6.085, 14.23], [4.245, 3.706, 15.312], [0.111, 7.22, 23.882], [8.17, 3.718, 23.936], [4.063, 8.966, 23.512], [6.727, 7.218, 22.413], [1.754, 5.083, 15.58], [0.063, 5.473, 21.924], [0.11, 1.96, 19.852], [7.838, 1.968, 22.125], [3.691, 8.946, 18.269], [6.399, 7.194, 20.291], [7.605, 7.193, 18.638], [1.478, 3.718, 22.408], [4.972, 9.002, 19.865], [8.17, 7.216, 23.938], [5.359, 0.219, 23.886], [7.839, 5.468, 22.124], [6.426, 9.018, 18.504], [5.158, 2.011, 19.74], [7.841, 8.967, 22.125], [5.359, 3.719, 23.887], [4.062, 5.467, 23.513], [3.939, 0.355, 19.869], [9.258, 3.519, 19.667], [4.063, 1.966, 23.514], [4.243, 1.73, 15.591], [3.646, 5.591, 18.22], [0.064, 8.972, 21.925], [5.312, 5.472, 21.93], [3.879, 7.244, 20.095], [0.11, 3.719, 23.88], [2.918, 3.718, 23.936], [3.923, 1.11, 13.705], [9.283, 0.355, 19.686], [7.646, 3.844, 18.527], [2.696, 7.515, 16.244], [6.728, 0.216, 22.414], [1.26, 0.192, 20.245], [9.205, 7.225, 20.018], [6.496, 3.698, 20.279], [2.918, 0.217, 23.936], [2.53, 7.272, 18.506], [0.063, 1.972, 21.923], [2.592, 8.968, 22.121], [6.453, 0.274, 20.307], [9.315, 5.467, 23.51], [6.727, 3.718, 22.413], [5.312, 1.973, 21.929], [2.56, 0.219, 18.333], [6.769, 1.957, 18.352], [2.917, 7.217, 23.935], [10.375, 8.953, 19.707], [2.591, 5.468, 22.123], [2.039, 9.364, 14.935], [7.91, 1.866, 15.741], [6.387, 5.416, 18.394], [2.545, 3.764, 18.411], [8.654, 1.738, 14.364], [2.659, 6.34, 15.016], [10.05, 4.981, 16.206], [1.868, 7.25, 13.833], [8.193, 0.34, 16.6], [4.953, 9.549, 12.329], [2.885, 0.307, 16.254], [8.822, 8.865, 15.851], [3.975, 2.026, 17.825], [1.256, 1.914, 18.22], [6.576, 5.149, 15.17], [7.11, 7.204, 11.515], [3.98, 3.662, 19.967], [1.222, 3.765, 20.239], [6.19, 1.744, 15.498], [6.983, 7.393, 16.717], [1.224, 8.1, 11.929], [5.504, 7.619, 12.634]]}, "structure_after_r2SCAN": {"cell_angstrom": [10.5, 10.5, 29.0], "elements": "O O Si Si O O O O O Si O O O Si Si Si O O Si O Si O O Si O Si O Si O O O O O O O Si Si O Si O Si Si Si O O O Si Si O Si O O O O Si O O Si O O O O O O Si O O O O O Si O Hf O O O O Hf Hf Hf O O O O O Hf O Hf O Hf O O O O Hf Hf O O Hf O O O Hf Hf Hf O O O O Hf O O Hf O O Hf Hf O O O O O O O O Hf O Hf O O O O Hf O O O Hf Hf O Hf O O Hf O Lu V O Lu O V Lu O O O O Lu O O O O O O O O Lu Lu", "tags": "0101110001010011111010110011101101100000001000010100000110111011010100112212122211112121211122221212111212221122211211221221111211121221222112121111111111111111111111", "positions_angstrom": [[4.548, 9.423, 6.103], [9.847, 3.462, 9.176], [1.286, 8.733, 8.712], [0.26, 2.183, 9.621], [0.357, 9.412, 15.076], [3.695, 1.019, 10.808], [8.358, 1.677, 8.274], [8.595, 7.397, 7.567], [8.01, 4.345, 7.379], [3.568, 6.264, 9.902], [7.079, 8.586, 5.614], [9.878, 1.046, 10.353], [4.397, 6.359, 8.49], [4.321, 5.8, 6.994], [7.454, 6.828, 15.128], [3.846, 0.211, 12.267], [9.082, 8.968, 9.677], [8.519, 4.829, 12.006], [9.98, 5.146, 12.702], [0.946, 1.65, 8.256], [9.37, 7.516, 8.957], [2.76, 8.645, 8.025], [5.927, 1.208, 9.49], [4.643, 4.263, 11.6], [8.089, 6.135, 5.388], [7.242, 4.876, 6.034], [9.142, 9.109, 17.859], [4.458, 1.884, 9.643], [9.1, 6.803, 15.198], [6.336, 0.711, 5.132], [2.84, 7.52, 10.559], [2.553, 4.98, 9.818], [6.229, 2.314, 7.171], [6.968, 7.854, 14.005], [3.139, 3.977, 12.155], [0.662, 1.818, 6.645], [0.393, 9.435, 6.038], [3.767, 2.085, 8.105], [6.037, 2.273, 5.573], [2.039, 2.406, 6.069], [8.977, 3.139, 7.843], [6.831, 1.205, 8.172], [10.008, 9.967, 10.6], [0.237, 0.528, 5.739], [6.647, 10.227, 7.551], [4.456, 2.57, 5.433], [3.451, 2.866, 6.688], [8.438, 6.345, 11.356], [1.895, 8.942, 5.596], [1.938, 4.131, 11.061], [9.952, 2.892, 6.56], [6.951, 3.549, 5.062], [3.434, 4.455, 6.97], [9.718, 8.455, 5.444], [8.378, 7.651, 5.98], [4.863, 3.331, 10.311], [1.436, 2.683, 10.594], [3.227, 8.516, 6.451], [10.072, 9.484, 12.09], [0.752, 4.932, 11.729], [2.516, 9.807, 12.696], [3.613, 6.975, 6.124], [5.646, 4.2, 12.87], [4.693, 5.829, 11.08], [6.135, 9.835, 6.053], [8.913, 6.256, 9.822], [0.512, 7.299, 8.889], [9.779, 6.801, 12.321], [0.296, 9.447, 7.651], [5.799, 5.492, 6.428], [5.37, 4.844, 14.341], [1.098, 9.576, 10.082], [1.694, 0.517, 22.188], [5.528, 9.271, 21.709], [8.724, 3.559, 16.455], [0.325, 0.521, 23.661], [9.089, 5.818, 17.958], [9.53, 2.267, 23.288], [1.693, 7.517, 22.187], [9.53, 9.265, 23.291], [1.411, 9.306, 18.03], [10.245, 4.554, 14.12], [1.201, 5.829, 17.922], [1.415, 7.497, 19.972], [5.574, 7.52, 23.667], [7.864, 0.368, 18.359], [8.385, 0.517, 23.716], [5.179, 5.771, 19.614], [2.805, 2.267, 21.904], [10.535, 5.784, 19.546], [4.485, 6.234, 14.09], [4.445, 3.903, 15.248], [0.326, 7.52, 23.661], [8.385, 4.018, 23.715], [4.278, 9.266, 23.292], [6.942, 7.517, 22.193], [1.999, 5.17, 15.567], [0.278, 5.773, 21.704], [0.312, 2.266, 19.634], [8.053, 2.267, 21.905], [3.9, 9.251, 18.075], [6.612, 7.503, 20.066], [7.812, 7.486, 18.416], [1.693, 4.017, 22.187], [5.201, 9.298, 19.646], [8.385, 7.516, 23.718], [5.574, 0.519, 23.666], [8.054, 5.768, 21.904], [6.633, 9.317, 18.252], [5.37, 2.29, 19.523], [8.056, 9.266, 21.905], [5.574, 4.019, 23.667], [4.277, 5.766, 23.293], [4.159, 0.64, 19.708], [9.469, 3.81, 19.437], [4.278, 2.266, 23.294], [4.387, 1.919, 15.431], [3.86, 5.891, 18.018], [0.279, 9.271, 21.704], [5.527, 5.772, 21.71], [4.093, 7.54, 19.897], [0.325, 4.018, 23.659], [3.133, 4.018, 23.715], [4.012, 1.214, 13.58], [9.498, 0.654, 19.447], [7.842, 4.127, 18.316], [2.928, 7.698, 16.09], [6.943, 0.516, 22.194], [1.474, 0.498, 20.024], [9.405, 7.525, 19.804], [6.716, 3.979, 20.061], [3.133, 0.517, 23.716], [2.742, 7.565, 18.336], [0.278, 2.272, 21.702], [2.807, 9.267, 21.901], [6.685, 0.558, 20.078], [9.53, 5.767, 23.289], [6.942, 4.018, 22.193], [5.527, 2.272, 21.709], [2.76, 0.513, 18.187], [6.972, 2.236, 18.117], [3.132, 7.517, 23.714], [10.574, 9.247, 19.49], [2.805, 5.767, 21.903], [2.291, 9.518, 14.857], [8.055, 2.137, 15.526], [6.591, 5.703, 18.18], [2.75, 4.057, 18.168], [8.726, 2.046, 14.11], [2.85, 6.437, 14.932], [10.241, 5.241, 16.07], [1.97, 7.237, 13.755], [8.46, 0.628, 16.358], [5.063, 9.675, 12.199], [3.018, 0.547, 16.112], [8.992, 9.117, 15.6], [4.162, 2.251, 17.647], [1.443, 2.219, 18.0], [6.764, 5.335, 15.01], [7.127, 7.19, 11.362], [4.2, 3.946, 19.725], [1.438, 4.062, 20.02], [6.329, 1.875, 15.335], [7.208, 7.65, 16.488], [1.238, 8.167, 11.932], [5.535, 7.71, 12.467]]}, "run_times": ["melt and quench of 2 cells with the learned potential PET-MAD, 64 runs (166 atoms): 2,154 to 5,784 s each on 4 vCPUs (AMD EPYC, Intel Xeon).", "r²SCAN relaxation, 128 runs (166 atoms): 105 to 1,331 s each on 16 vCPUs (AMD EPYC, Intel Xeon).", "HSE06 single point, 4 runs (166 atoms): 448 to 877 s each on 16 vCPUs (AMD EPYC, Intel Xeon)."]}